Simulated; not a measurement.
{"formula": "Y3TaO7", "space_group": "Cmcm", "property": "elastic stiffness", "method": {"name": "r²SCAN, from the stresses under strains of about 1% with the atoms relaxed, at 0 K", "program": "dft", "known_error": "In our tests of r²SCAN on semiconductors and insulators without moments, the bulk modulus was typically 6% from the measured one (167 crystals), and the shear modulus 4%, mostly too high (57)."}, "notes": ["The constants are the independent ones, in Voigt's notation, with x along a and y in the plane of a and b.", "The first three moduli are a polycrystal's, as Hill's means of Reuss's and Voigt's bounds, and they give the sound speeds and the Debye temperature. The hydrostatic bulk modulus is a single crystal's, in the limit of zero pressure. The minimum conductivity is Cahill's estimate of what vibrations alone would carry in the same solid fully disordered, at high temperature, and isn't the crystal's.", "An elastically stable crystal can still have unstable vibrations.", "The values leave out spin–orbit coupling.", "The remaining notes are on the crystal's structure and ground state.", "In a wide-gap oxide of Ti, V, Nb, Ta, Mo or W, the gap in r²SCAN is typically 0 to 15% below the measured edge of absorption, by our tests.", "With spin–orbit coupling a gap in r²SCAN is usually too narrow, so it needn't be nearer the real one than the gap without."], "values": {"bulk_modulus_GPa": 173, "shear_modulus_GPa": 97.0, "young_modulus_GPa": 245, "poisson_ratio": 0.26, "elastically_stable": true, "elastic_constants_GPa": {"C11": 262, "C12": 100, "C13": 116, "C22": 310, "C23": 115, "C33": 331, "C44": 106, "C55": 103, "C66": 87.9}, "density_g_per_cm3": 6.41, "hydrostatic_bulk_modulus_GPa": 172, "bulk_modulus_bounds_GPa": [172, 174], "shear_modulus_bounds_GPa": [96.5, 97.4], "universal_anisotropy_index": 0.06, "bulk_over_shear_modulus": 1.78, "young_moduli_along_x_y_z_GPa": [208, 254, 261], "linear_compressibilities_along_x_y_z_per_TPa": [2.43, 1.87, 1.52], "longitudinal_sound_speed_km_per_s": 6.86, "transverse_sound_speed_km_per_s": 3.89, "mean_sound_speed_km_per_s": 4.32, "debye_temperature_K": 545, "minimum_lattice_thermal_conductivity_W_per_m_K": 1.5}, "structure": {"cell": {"a": 7.405, "b": 10.488, "c": 7.466}, "sites": [["Y", "4a", 0, 0, 0], ["Y", "8g", 0.2329, 0.267, 0.25], ["Ta", "4b", 0, 0.5, 0], ["O", "4c", 0, 0.1379, 0.25], ["O", "4c", 0, 0.4342, 0.25], ["O", "4c", 0, 0.8709, 0.25], ["O", "16h", 0.1968, 0.3754, 0.532]], "relaxed_in": "r²SCAN", "starting_structure": "a calculated one from the Materials Project"}, "ground_state": {"method": "r²SCAN", "program": "dft", "energy_above_hull_meV_per_atom": 0, "magnetic_order": "none"}, "run_times": {"this_property": ["r²SCAN relaxation in a fixed cell for the elastic constants, 7 runs (22 atoms, 60 k-points): from 17 s (5 steps) to 27 s (6 steps) on 16 vCPUs (AMD EPYC), summing to 2.4 min."]}}